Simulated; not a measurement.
{"formula": "V3Rh7", "space_group": "C2/m", "property": "Bader charges", "method": {"name": "r²SCAN, with Bader's analysis of the density", "program": "our DFT code", "known_error": "In our tests on over 100 crystals, our DFT code's and VASP's mean charges of an element differed by 0.01 e in the median, and by about 0.3 e at most, in perchlorates, where our DFT code's match a calculation with all the electrons."}, "notes": ["Sites are numbered by element in the order of the structure's list, and are given only where an element's atoms differ by 0.05 e or more.", "A Bader charge is not an oxidation state: in a salt it's usually smaller, and in an alloy it also counts how the atoms share the space.", "Our own script averages the atoms' charges, and gives any maximum of the density on a bond between two like atoms of a non-metal or metalloid to those atoms.", "Electrons between the atoms, as in an electride, count as an atom's unless the density has a maximum there."], "values": {"mean_charges_e": {"V": 1.25, "Rh": -0.53}, "charges_of_unlike_sites_e": {"Rh1": -0.46, "Rh2": -0.62, "Rh3": -0.57, "Rh4": -0.45}, "mean_basin_volumes_Å3": {"V": 9.3, "Rh": 15.3}}, "structure": {"cell": {"a": 13.712, "b": 3.784, "c": 5.331, "beta": 102.93}, "sites": [["V", "2a", 0, 0, 0], ["V", "4i", 0.1943, 0, 0.6211], ["Rh", "2c", 0, 0, 0.5], ["Rh", "4i", 0.2037, 0, 0.1199], ["Rh", "4i", 0.3952, 0, 0.6846], ["Rh", "4i", 0.4022, 0, 0.1919]], "relaxed_in": "r²SCAN", "starting_structure": "a calculated one from the Alexandria database"}, "ground_state": {"method": "r²SCAN", "program": "our DFT code", "energy_above_hull_meV_per_atom": 24, "magnetic_order": "none"}, "run_times": {"this_property": ["Our DFT code, r²SCAN single point with Bader charges (10 atoms, 756 k-points): 27 s on 16 vCPUs (AMD EPYC)."]}}